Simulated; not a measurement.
{"formula": "NaUI4Br2", "space_group": "C2", "property": "magnetic ground state among collinear orders", "method": {"name": "r²SCAN+U (U = 1 eV on uranium)", "program": "dft", "known_error": "On oxides and halides of Ce and uranium we have tested it on only two measured magnets, which are too few to give its error."}, "notes": ["The moments are spins alone, and a site's is that within a sphere whose radius is about 0.4 of its atom's shortest bond.", "A label such as I1 counts that element's sites, in the structure's order.", "The values with spin–orbit coupling rest on a further run, with no atom moved and the spins started along c. All the others leave it out. A small change in an actinide's spin doesn't show that the coupling matters little.", "The moments on uranium are the spins alone, without the orbital moment, which opposes the spin and is usually as large or larger. The real moments on uranium, and their order, may be quite different, or they may vanish.", "In our tests on UO₂, CeO₂ and CeF₃, the gap in r²SCAN+U was about 1 to 3 eV too narrow (against the measured gaps in Chen and Kaltsoyannis, J. Phys. Chem. C 126, 11426, 2022; Lukens et al., Chemical Science, 2023; and Itoh et al., Journal of Luminescence, 2009).", "With spin–orbit coupling a gap in r²SCAN+U is usually too narrow, so it needn't be nearer the real one than the gap without."], "caution": "Some of these results are doubtful; see the notes after them.", "values": {"magnetic_order": "antiferromagnetic", "kind_of_order_is_decided_in_this_method": true, "net_moment_μB_per_formula_unit": 0.0, "site_moments_μB": {"U": [1.42, -1.42], "I1": [0.08, -0.08], "I2": [0.07, -0.07], "Br": [0.05, -0.05]}, "with_spin_orbit": {"sizes_of_spin_moments_μB": {"U": 1.29}}, "without_it_on_the_same_k_points": {"sizes_of_spin_moments_μB": {"U": 1.42}}, "list_of_orders": [{"order": "the ground state's order (spins opposed in all of the U–U pairs at 7.38 Å and all at 7.53 Å)", "energy_meV_per_magnetic_atom": -2.3}, {"order": "spins opposed in half of the U–U pairs at 7.38 Å and none at 7.53 Å", "energy_meV_per_magnetic_atom": -2.0}, {"order": "spins opposed in none of the U–U pairs at 7.38 Å and all at 7.53 Å", "energy_meV_per_magnetic_atom": -1.8}, {"order": "spins opposed in half of the U–U pairs at 7.38 Å and all at 7.53 Å", "energy_meV_per_magnetic_atom": -1.6}, {"order": "parallel spins", "energy_meV_per_magnetic_atom": 0}]}, "structure": {"cell": {"a": 7.607, "b": 12.643, "c": 7.529, "beta": 111.85}, "sites": [["Na", "2a", 0, 0, 0], ["U", "2b", 0, 0.1951, 0.5], ["I", "4c", 0.2371, 0.1919, 0.2695], ["I", "4c", 0.2462, 0.0294, 0.7443], ["Br", "4c", 0.2245, 0.3444, 0.7293]], "relaxed_in": "r²SCAN+U (U = 1 eV on uranium)", "starting_structure": "a calculated one, made by putting other elements into a structure from the Materials Project or the Crystallography Open Database and relaxing it with the learned potential PET-OMat"}, "ground_state": {"method": "r²SCAN+U", "program": "dft", "energy_above_hull_meV_per_atom": 46}, "notes_on_the_results": {"notes": ["By their coarse meshes of k-points, the list's energies can be several meV off.", "Spins are opposed in all of the U–U pairs at 7.38 Å and in all at 7.53 Å. With its spins parallel, the net moment is 1.00 μB per formula unit, which counts the spin outside the spheres too.", "This is the lowest state found from seven collinear starts. The list's distances and energies, per U, are from rougher runs with fewer k-points, on the structure relaxed from parallel spins. With the full k-points, and relaxed only where that promised a gain, this state lies 2.3 meV per U below parallel spins. Relaxing this order promised next to no gain, so its structure is the one to which the parallel start relaxed. The list leaves out further states, from −1.1 up.", "The electrons with a U may settle in several states, and this is the lowest that a search found in this cell."]}}